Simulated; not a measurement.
{"formula": "NiAs2", "space_group": "Pnnm", "property": "Raman spectrum", "method": {"name": "harmonic modes at Γ, from force constants by perturbation theory in r²SCAN", "program": "The DFT code, with our own scripts for the modes and their symmetries", "known_error": "In our tests on 8 metals, half of 23 measured Raman lines were met within 2.1%, but three were 13 to 15% off."}, "notes": ["Only a few kinds of bond are examined in naming a mode's motion, so it may also stretch others.", "The lines' areas aren't calculated.", "The k-points can move a metal's low modes far: in our tests a denser mesh raised one by half in one metal, and made a large imaginary one real in another."], "caution": "Some of these results are doubtful; see the notes after them.", "values": {"lines_allowed_by_symmetry": 6, "strongest_line_cm-1": null, "strongest_line_percent_of_area": null, "strongest_line_efficiency_1e-9_per_cm_per_sr": null, "total_efficiency_1e-9_per_cm_per_sr": null, "lines": [{"frequency_cm-1": 140, "symmetry": "B2g", "kinetic_energy_and_motion": "As 100%"}, {"frequency_cm-1": 167, "symmetry": "B3g", "kinetic_energy_and_motion": "As 100%"}, {"frequency_cm-1": 199, "symmetry": "Ag", "kinetic_energy_and_motion": "As 100%"}, {"frequency_cm-1": 224, "symmetry": "B1g", "kinetic_energy_and_motion": "As 100%"}, {"frequency_cm-1": 236, "symmetry": "Ag", "kinetic_energy_and_motion": "As 100%; stretches As–As"}, {"frequency_cm-1": 248, "symmetry": "B1g", "kinetic_energy_and_motion": "As 100%; stretches As–As"}], "optical_modes_by_where_symmetry_allows_them": {"Raman": "2Ag + 2B1g + B2g + B3g", "infrared": "B1u + 3B2u + 3B3u", "neither Raman nor infrared": "2Au"}}, "structure": {"cell": {"a": 4.756, "b": 5.771, "c": 3.554}, "sites": [["Ni", "2a", 0, 0, 0], ["As", "4g", 0.2045, 0.3703, 0]], "relaxed_in": "r²SCAN", "starting_structure": "a measured one from the Crystallography Open Database"}, "ground_state": {"method": "r²SCAN", "program": "dft", "energy_above_hull_meV_per_atom": 0, "magnetic_order": "none"}, "notes_on_the_results": {"notes": ["In r²SCAN the crystal has no gap, so any laser would be in resonance.", "A separate calculation of its harmonic spectrum, by frozen waves, found no imaginary mode at its own wavevectors."]}, "run_times": {"this_property": ["r²SCAN DFPT Γ-point phonons with their ground state (6 atoms, 840 k-points): 7.4 min on 16 vCPUs (AMD EPYC)."]}}